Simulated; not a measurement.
{"series": "AlN with 2 X on cation sites and 2 Lu on cation sites, in a cell of 48 formula units, stress-free", "what_changes": "the element X", "about": "These values are gathered from the members' own records, and the series may have further members that aren't given here. A pair of members is compared in the methods that have both. The methods disagree on it if two put it in opposite orders, each by more than any stated margin, and it's otherwise too close to tell if one is within that margin. Signs are counted likewise. A percentage is null where the mean size is within the margin. Agreement between methods doesn't show that they're right.", "quantities": [{"quantity": "the rock salt phase's energy over the wurtzite phase's, in meV per formula unit", "methods_and_checks": ["DFT, from structures that the learned potential PET-MAD proposed. Each semilocal functional has its own relaxations, and any other method is a single point on those of r²SCAN+rVV10. Rock salt's cations are always quasi-random. The nearest checks against measurements follow, for r²SCAN+rVV10. The dopant's share past which rock salt is lower than wurtzite, against where it first appears in films: 33% off on 4 values (mark 25%). This missed our marks. It's 49% against 35 to 40% in AlScN, 37% against 58% in ZnMgO, and 19% against 30% in AlCrN."], "members": [{"member": "B", "r²SCAN+rVV10": 339.5, "r²SCAN": 377.0, "PBEsol": 253.6, "LDA": 244.4, "HSE06": 334.0}, {"member": "In", "r²SCAN+rVV10": 351.8, "r²SCAN": 394.7, "PBEsol": 261.1, "LDA": 250.4, "HSE06": 350.0}, {"member": "Ga", "r²SCAN+rVV10": 338.9, "r²SCAN": 381.8, "PBEsol": 246.9, "LDA": 235.0, "HSE06": 335.2}], "agreement": {"margin": 2.0, "all methods": {"on_each_member's_sign": {"agree": 3, "disagree": 0}, "on_each_pair's_order": {"agree": 2, "disagree": 1}}, "r²SCAN against r²SCAN+rVV10": {"on_each_member's_sign": {"agree": 3, "disagree": 0}, "on_each_pair's_order": {"agree": 2, "disagree": 0, "too_close_to_tell": 1}, "mean_difference": 41.1, "mean_absolute_difference_as_percent_of_the_mean_size": 12.0, "mean_absolute_difference_in_changes_between_members_as_percent_of_their_mean_size": 41.9}, "PBEsol against r²SCAN+rVV10": {"on_each_member's_sign": {"agree": 3, "disagree": 0}, "on_each_pair's_order": {"agree": 2, "disagree": 0, "too_close_to_tell": 1}, "mean_difference": -89.5, "mean_absolute_difference_as_percent_of_the_mean_size": 26.1, "mean_absolute_difference_in_changes_between_members_as_percent_of_their_mean_size": 47.3}, "LDA against r²SCAN+rVV10": {"on_each_member's_sign": {"agree": 3, "disagree": 0}, "on_each_pair's_order": {"agree": 2, "disagree": 0, "too_close_to_tell": 1}, "mean_difference": -100.0, "mean_absolute_difference_as_percent_of_the_mean_size": 29.2, "mean_absolute_difference_in_changes_between_members_as_percent_of_their_mean_size": 68.2}, "HSE06 against r²SCAN+rVV10": {"on_each_member's_sign": {"agree": 3, "disagree": 0}, "on_each_pair's_order": {"agree": 2, "disagree": 0, "too_close_to_tell": 1}, "mean_difference": -3.67, "mean_absolute_difference_as_percent_of_the_mean_size": 1.1, "mean_absolute_difference_in_changes_between_members_as_percent_of_their_mean_size": 28.7}}}, {"quantity": "the wurtzite phase's gap, in eV", "methods_and_checks": ["DFT, from structures that the learned potential PET-MAD proposed. Each semilocal functional has its own relaxations, and any other method is a single point on those of r²SCAN+rVV10. The gap counts a defect's level. The nearest checks against measurements follow. The HSE06 gap, against AlScN, AlBN, AlYN and ZnMgO films: 12% off on 13 values (mark 10%); the changes are 39% off; 7 of 8 go the right way. This missed our marks."], "members": [{"member": "B", "r²SCAN+rVV10": 4.73, "r²SCAN": 4.74, "PBEsol": 3.99, "LDA": 4.28, "HSE06": 5.48}, {"member": "In", "r²SCAN+rVV10": 4.23, "r²SCAN": 4.24, "PBEsol": 3.55, "LDA": 3.81, "HSE06": 5.0}, {"member": "Ga", "r²SCAN+rVV10": 4.57, "r²SCAN": 4.57, "PBEsol": 3.84, "LDA": 4.13, "HSE06": 5.32}], "agreement": {"margin": 0.03, "all methods": {"on_each_member's_sign": {"agree": 3, "disagree": 0}, "on_each_pair's_order": {"agree": 3, "disagree": 0}}, "r²SCAN against r²SCAN+rVV10": {"on_each_member's_sign": {"agree": 3, "disagree": 0}, "on_each_pair's_order": {"agree": 3, "disagree": 0}, "mean_difference": 0.00667, "mean_absolute_difference_as_percent_of_the_mean_size": 0.1, "mean_absolute_difference_in_changes_between_members_as_percent_of_their_mean_size": 2.0}, "PBEsol against r²SCAN+rVV10": {"on_each_member's_sign": {"agree": 3, "disagree": 0}, "on_each_pair's_order": {"agree": 3, "disagree": 0}, "mean_difference": -0.717, "mean_absolute_difference_as_percent_of_the_mean_size": 15.9, "mean_absolute_difference_in_changes_between_members_as_percent_of_their_mean_size": 12.0}, "LDA against r²SCAN+rVV10": {"on_each_member's_sign": {"agree": 3, "disagree": 0}, "on_each_pair's_order": {"agree": 3, "disagree": 0}, "mean_difference": -0.437, "mean_absolute_difference_as_percent_of_the_mean_size": 9.7, "mean_absolute_difference_in_changes_between_members_as_percent_of_their_mean_size": 6.0}, "HSE06 against r²SCAN+rVV10": {"on_each_member's_sign": {"agree": 3, "disagree": 0}, "on_each_pair's_order": {"agree": 3, "disagree": 0}, "mean_difference": 0.757, "mean_absolute_difference_as_percent_of_the_mean_size": 16.8, "mean_absolute_difference_in_changes_between_members_as_percent_of_their_mean_size": 4.0}}}, {"quantity": "the barrier to uniform reversal by the layered hexagonal structure, in meV per formula unit", "methods_and_checks": ["DFT, from structures that the learned potential PET-MAD proposed. Each semilocal functional has its own relaxations, and any other method is a single point on those of r²SCAN+rVV10. A barrier is its top over the starting state, so it leaves out the larger climb from any lower structure on the way. Barriers have no measured values. The nearest checks against measurements follow, for r²SCAN+rVV10. The steepest slope of a uniform reversal's energy against its polarisation, in stress-free cells, against alloy films' coercive fields: 4.0 times as large on 9 values (mark 50%). This missed our marks. In clamped AlScN it's 6 times. Films switch by nuclei and moving walls. That slope's relative changes, against those of coercive fields: the changes are 39% off; 12 of 14 go the right way. This met our marks."], "members": [{"member": "B", "r²SCAN+rVV10": 252.7, "r²SCAN": 261.5, "PBEsol": 218.7, "LDA": 217.8, "HSE06": 253.0}, {"member": "In", "r²SCAN+rVV10": 234.5, "r²SCAN": 243.8, "PBEsol": 200.7, "LDA": 200.4, "HSE06": 233.4}, {"member": "Ga", "r²SCAN+rVV10": 230.3, "r²SCAN": 239.6, "PBEsol": 196.5, "LDA": 196.0, "HSE06": 228.9}], "agreement": {"margin": 2.0, "all methods": {"on_each_member's_sign": {"agree": 3, "disagree": 0}, "on_each_pair's_order": {"agree": 3, "disagree": 0}}, "r²SCAN against r²SCAN+rVV10": {"on_each_member's_sign": {"agree": 3, "disagree": 0}, "on_each_pair's_order": {"agree": 3, "disagree": 0}, "mean_difference": 9.13, "mean_absolute_difference_as_percent_of_the_mean_size": 3.8, "mean_absolute_difference_in_changes_between_members_as_percent_of_their_mean_size": 2.2}, "PBEsol against r²SCAN+rVV10": {"on_each_member's_sign": {"agree": 3, "disagree": 0}, "on_each_pair's_order": {"agree": 3, "disagree": 0}, "mean_difference": -33.9, "mean_absolute_difference_as_percent_of_the_mean_size": 14.2, "mean_absolute_difference_in_changes_between_members_as_percent_of_their_mean_size": 0.9}, "LDA against r²SCAN+rVV10": {"on_each_member's_sign": {"agree": 3, "disagree": 0}, "on_each_pair's_order": {"agree": 3, "disagree": 0}, "mean_difference": -34.4, "mean_absolute_difference_as_percent_of_the_mean_size": 14.4, "mean_absolute_difference_in_changes_between_members_as_percent_of_their_mean_size": 3.6}, "HSE06 against r²SCAN+rVV10": {"on_each_member's_sign": {"agree": 3, "disagree": 0}, "on_each_pair's_order": {"agree": 3, "disagree": 0}, "mean_difference": -0.733, "mean_absolute_difference_as_percent_of_the_mean_size": 0.4, "mean_absolute_difference_in_changes_between_members_as_percent_of_their_mean_size": 7.6}}}, {"quantity": "the barrier on the lowest free path found, in meV per formula unit", "methods_and_checks": ["DFT, from structures that the learned potential PET-MAD proposed. Each semilocal functional has its own relaxations, and any other method is a single point on those of r²SCAN+rVV10. A barrier is its top over the starting state, so it leaves out the larger climb from any lower structure on the way. On a free path the rows of atoms needn't reverse in step, so its barrier depends on the cell's size. The main method is r²SCAN+rVV10. The other methods have only the saddle that is highest in the main one. Barriers have no measured values. The nearest checks against measurements follow, for r²SCAN+rVV10. The steepest slope of a uniform reversal's energy against its polarisation, in stress-free cells, against alloy films' coercive fields: 4.0 times as large on 9 values (mark 50%). This missed our marks. In clamped AlScN it's 6 times. Films switch by nuclei and moving walls. That slope's relative changes, against those of coercive fields: the changes are 39% off; 12 of 14 go the right way. This met our marks."], "members": [{"member": "B", "r²SCAN+rVV10": 80.5, "r²SCAN": 76.7, "PBEsol": 80.8, "LDA": 84.6, "HSE06": 76.8}, {"member": "In", "r²SCAN+rVV10": 85.1, "r²SCAN": 81.8, "PBEsol": 83.0, "LDA": 86.5, "HSE06": 81.1}, {"member": "Ga", "r²SCAN+rVV10": 88.4, "r²SCAN": 84.6, "PBEsol": 86.1, "LDA": 89.7, "HSE06": 84.4}], "agreement": {"margin": 2.0, "all methods": {"on_each_member's_sign": {"agree": 3, "disagree": 0}, "on_each_pair's_order": {"agree": 2, "disagree": 0, "too_close_to_tell": 1}}, "r²SCAN against r²SCAN+rVV10": {"on_each_member's_sign": {"agree": 3, "disagree": 0}, "on_each_pair's_order": {"agree": 3, "disagree": 0}, "mean_difference": -3.63, "mean_absolute_difference_as_percent_of_the_mean_size": 4.3, "mean_absolute_difference_in_changes_between_members_as_percent_of_their_mean_size": 6.3}, "PBEsol against r²SCAN+rVV10": {"on_each_member's_sign": {"agree": 3, "disagree": 0}, "on_each_pair's_order": {"agree": 3, "disagree": 0}, "mean_difference": -1.37, "mean_absolute_difference_as_percent_of_the_mean_size": 1.9, "mean_absolute_difference_in_changes_between_members_as_percent_of_their_mean_size": 32.9}, "LDA against r²SCAN+rVV10": {"on_each_member's_sign": {"agree": 3, "disagree": 0}, "on_each_pair's_order": {"agree": 2, "disagree": 0, "too_close_to_tell": 1}, "mean_difference": 2.27, "mean_absolute_difference_as_percent_of_the_mean_size": 2.7, "mean_absolute_difference_in_changes_between_members_as_percent_of_their_mean_size": 35.4}, "HSE06 against r²SCAN+rVV10": {"on_each_member's_sign": {"agree": 3, "disagree": 0}, "on_each_pair's_order": {"agree": 3, "disagree": 0}, "mean_difference": -3.9, "mean_absolute_difference_as_percent_of_the_mean_size": 4.6, "mean_absolute_difference_in_changes_between_members_as_percent_of_their_mean_size": 3.8}}}, {"quantity": "the polarisation that reverses by the layered hexagonal structure, in μC/cm²", "methods_and_checks": ["DFT, from structures that the learned potential PET-MAD proposed. Each semilocal functional has its own relaxations, and any other method is a single point on those of r²SCAN+rVV10. The nearest checks against measurements follow, for r²SCAN+rVV10. The polarisation, against the remanent one of AlScN, AlBN, AlYN, AlGdN, GaScN and ZnMgO films: 7% off on 15 values (mark 10%); the changes are 37% off; 6 of 6 go the right way. This met our marks."], "members": [{"member": "B", "r²SCAN+rVV10": 134.6, "r²SCAN": 134.4, "PBEsol": 133.5, "LDA": 135.6}, {"member": "In", "r²SCAN+rVV10": 130.5, "r²SCAN": 130.2, "PBEsol": 129.5, "LDA": 131.7}, {"member": "Ga", "r²SCAN+rVV10": 132.0, "r²SCAN": 131.8, "PBEsol": 130.9, "LDA": 133.1}], "agreement": {"margin": 0.3, "all methods": {"on_each_member's_sign": {"agree": 3, "disagree": 0}, "on_each_pair's_order": {"agree": 3, "disagree": 0}}, "r²SCAN against r²SCAN+rVV10": {"on_each_member's_sign": {"agree": 3, "disagree": 0}, "on_each_pair's_order": {"agree": 3, "disagree": 0}, "mean_difference": -0.233, "mean_absolute_difference_as_percent_of_the_mean_size": 0.2, "mean_absolute_difference_in_changes_between_members_as_percent_of_their_mean_size": 2.4}, "PBEsol against r²SCAN+rVV10": {"on_each_member's_sign": {"agree": 3, "disagree": 0}, "on_each_pair's_order": {"agree": 3, "disagree": 0}, "mean_difference": -1.07, "mean_absolute_difference_as_percent_of_the_mean_size": 0.8, "mean_absolute_difference_in_changes_between_members_as_percent_of_their_mean_size": 2.4}, "LDA against r²SCAN+rVV10": {"on_each_member's_sign": {"agree": 3, "disagree": 0}, "on_each_pair's_order": {"agree": 3, "disagree": 0}, "mean_difference": 1.1, "mean_absolute_difference_as_percent_of_the_mean_size": 0.8, "mean_absolute_difference_in_changes_between_members_as_percent_of_their_mean_size": 4.9}}}]}